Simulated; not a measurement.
{"formula": "Na6(PO4)2·H2O", "space_group": "C2/c", "property": "surface energy and band edges", "of": {"face": "(1 1 0)", "termination": "half a plane of O, with half a plane of O at 0.39 Å and H at 0.51 Å beneath it as cut"}, "method": {"name": "r²SCAN on a slab, with HSE06 for the band edges that are marked so", "program": "dft", "known_error": "In our tests on ten faces, ionisation energies were on average 0.4 eV off in HSE06 and 0.8 in r²SCAN, and up to 1.1 and 1.7 too low (MgO), and seven faces' affinities 0.3 and 0.4 eV off on average, and up to 0.9 and 1.2; the surface energy is untested."}, "notes": ["The band edges are the crystal's own, and leave out the face's states in the gap.", "The cut isn't flat, but goes round some atoms.", "The slab is bare and stoichiometric. A learned potential (PET-OMat) chose its cut and starting positions, from which r²SCAN relaxed it, with its middle held. A reconstruction may have been missed.", "The remaining notes are on the crystal's structure and ground state.", "The gap in r²SCAN is typically 20 to 30% too narrow, by our tests."], "caution": "Some of these results are doubtful; see the notes after them.", "structure": {"cell": {"a": 9.546, "b": 5.397, "c": 16.839, "beta": 102.96}, "sites": [["Na", "8f", -0.0008, 0.0951, 0.0984], ["Na", "8f", 0.1485, 0.3311, 0.7845], ["Na", "8f", 0.1839, 0.4731, 0.9519], ["H", "8f", 0.0834, 0.1522, 0.2718], ["P", "8f", 0.1576, 0.3868, 0.6131], ["O", "4e", 0, 0.0434, 0.25], ["O", "8f", 0.0314, 0.4774, 0.6488], ["O", "8f", 0.1014, 0.2332, 0.5349], ["O", "8f", 0.245, 0.3883, 0.0936], ["O", "8f", 0.2427, 0.2825, 0.3241]], "relaxed_in": "r²SCAN", "starting_structure": "a measured one from the Crystallography Open Database", "slab": {"atoms": 190, "thickness_A": 23.3, "surface_cell": {"a": 5.48, "b": 16.66, "gamma": 82.4}}}, "values": {"surface_energy_J_per_m2": 0.65, "ionisation_energy_eV": 6.49, "electron_affinity_eV": 1.11, "ionisation_energy_hse06_eV": 7.33, "electron_affinity_hse06_eV": 0.87, "gap_at_face_eV": 3.66, "filled_surface_states_above_valence_top_eV": 1.35, "empty_surface_states_below_conduction_bottom_eV": 0.38, "tensile_surface_stress_averaged_over_directions_N_per_m": -0.1, "outer_atoms_move_out_from_slab_middle_A": {"O": -0.34}}, "ground_state": {"method": "r²SCAN", "program": "dft", "energy_above_hull_meV_per_atom": 0, "magnetic_order": "none"}, "notes_on_the_results": {"notes": ["The lowest of the face's empty states lies only 1.49 eV under the vacuum level, and so may reach well outside the face.", "The cut breaks 26.5 Na–O (2.25 to 3.03 Å) bonds per nm², besides 2.2 Na–O (3.07 Å) contacts and 2.2 H···O (1.73 Å) hydrogen bonds, for the two new faces together.", "Another cut of this face, which the learned potential puts about as low or lower, wasn't calculated to the end or failed a check."]}, "run_times": {"this_property": ["The learned potential PET-OMat, first guess at the structure, which DFT may not use (38 atoms): 13 s on 4 vCPUs (AMD EPYC).", "The learned potential PET-OMat, screening and relaxations of candidate slabs, 4 runs: from 2.6 min (at most 128 atoms, 1 face) to 20 min (at most 128 atoms, 14 faces) on 16 vCPUs, summing to 35 min.", "r²SCAN relaxation in a fixed cell, 7 runs (cell with vacuum): from 14 s (38 atoms, 9 k-points, 6 steps) to 1.8 min (190 atoms, 3 k-points, 8 steps) on 16 vCPUs, summing to 5.4 min.", "r²SCAN single point, 11 runs: from 6 s (38 atoms, 16 k-points, cell with vacuum) to 2.8 min (190 atoms, 8 k-points, cell with vacuum) on 16 vCPUs, summing to 7.7 min.", "r²SCAN single point, 2 runs (38 atoms): 14 s (9 k-points, cell with vacuum) and 41 s (28 k-points) on 4 vCPUs (Intel Xeon).", "r²SCAN single point with band energies, 3 runs (cell with vacuum): from 78 s (76 atoms, 16 k-points, bands at 38 k-points) to 5.0 min (190 atoms, 8 k-points, bands at 22 k-points) on 16 vCPUs, summing to 8.5 min.", "r²SCAN single point with band energies, 2 runs (38 atoms, bands at 1 k-point): 12 s (15 k-points) and 22 s (16 k-points) on 4 vCPUs (Intel Xeon).", "HSE06 single point with band energies (38 atoms, 15 k-points, bands at 2 k-points): 23 s on 16 vCPUs (AMD EPYC).", "HSE06 single point, 3 runs (cell with vacuum): from 54 s (38 atoms, 9 k-points) to 4.2 min (114 atoms, 3 k-points) on 16 vCPUs, summing to 6.5 min.", "Together these used 17 vCPU-hours.", "These runs were for 4 cuts of its faces together."]}}